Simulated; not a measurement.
{"formula": "BaPtV2O8", "space_group": "P-3", "property": "band gap", "method": {"name": "HSE06, without phonons or spin–orbit coupling, but for the values that name the coupling", "program": "dft", "known_error": "We have no test on such crystals, and in our tests on nine compounds of Pd, Pt or Ir without moments, none an oxide, fluoride or chloride, HSE06 missed the measured gap by 0.3 eV on average, either way."}, "notes": ["If this gap lies between the filled and the empty d levels of Pt, excitations within that shell can absorb light far below it.", "HSE06's band edges were sought on its k-mesh, at points where the ground state's bands lie at or near their edges, and where its own levels pointed to a narrower gap. So a place that symmetry doesn't fix is usually taken from those bands, and is only rough.", "The change that spin–orbit coupling makes to the gap is from HSE06 made self-consistent with it.", "Coordinates of k are in the reciprocal axes of the conventional cell."], "values": {"band_gap_eV": 3.62, "gap_type": "indirect", "valence_top_at": "near k = (0.51, −0.35, 0.4)", "conduction_bottom_at": "near k = (0.34, −0.13, 0.23)", "least_direct_gap_eV": 3.69, "least_direct_gap_at": "near k = (0.38, −0.2, 0.36)", "band_gap_with_spin_orbit_eV": 3.49, "least_direct_gap_with_spin_orbit_eV": 3.56}, "structure": {"cell": {"a": 5.182, "c": 7.446}, "sites": [["Ba", "1a", 0, 0, 0], ["Pt", "1b", 0, 0, 0.5], ["V", "2d", "1/3", "2/3", 0.2747], ["O", "2d", "1/3", "2/3", 0.0525], ["O", "6g", 0.0439, 0.3184, 0.3352]], "relaxed_in": "r²SCAN", "starting_structure": "a calculated one from the Alexandria database"}, "ground_state": {"method": "r²SCAN", "program": "dft", "energy_above_hull_meV_per_atom": 12, "band_gap_eV": 2.39, "band_gap_with_spin_orbit_eV": 2.25, "magnetic_order": "none"}, "run_times": {"this_property": ["HSE06 single point with band energies, 2 runs (12 atoms, bands at 5 k-points): 15 s (48 k-points) and 18 s (24 k-points) on 16 vCPUs (AMD EPYC).", "HSE06+SOC single point with band energies (12 atoms, 24 k-points, bands at 5 k-points): 92 s on 16 vCPUs (AMD EPYC).", "Together these used 33 vCPU-minutes."]}}